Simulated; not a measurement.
{"formula": "YScO2S", "space_group": "P4mm", "property": "phonon spectrum", "method": {"name": "harmonic phonons by finite displacements in r²SCAN", "program": "The DFT code for the forces and phonopy 4.13 for the dynamical matrices, with our own scripts for the force constants, their interpolation and the sums", "known_error": "In our tests of r²SCAN on insulators without moments, the highest optical frequency at Γ, without any longitudinal shift, was typically 1.3% from the measured one (91 crystals) and the entropy at 298 K 1.2% (62), with nine in ten within about 6 and 4%, but one soft polar mode was 30% too low. Those tests had phonopy's usual interpolation, and not this one, which hasn't been tested against measurement. It's least sure for the softest sound waves, which it can make too stiff or too soft, and so for the displacements, above all in layers, chains or molecules."}, "notes": ["The force constants are from frozen waves at 10 distinct wavevectors, on a superlattice that is at least 15 Å across.", "The LO–TO splitting is from Born charges and ε∞ found by perturbation theory with r²SCAN.", "The optical frequencies at Γ are without the shift of the longitudinal modes.", "The sums over the modes are given whether or not the crystal survives to each temperature, and leave out anharmonicity and thermal expansion.", "An instability between the calculated wavevectors could be missed, as could a weak one to a uniform strain.", "The Debye temperature is that of a Debye spectrum with the same mean frequency, and can lie far from the usual one, which rests on the sound waves.", "The remaining notes are on the crystal's structure and ground state.", "The gap in r²SCAN is typically 20 to 30% too narrow, by our tests."], "structure": {"cell": {"a": 3.82, "c": 5.832}, "sites": [["Y", "1a", 0, 0, 0], ["Sc", "1b", 0.5, 0.5, 0.3408], ["O", "2c", 0.5, 0, 0.2156], ["S", "1b", 0.5, 0.5, 0.7695]], "relaxed_in": "r²SCAN", "starting_structure": "a calculated one from the Open Quantum Materials Database"}, "values": {"has_imaginary_modes": false, "highest_frequency_cm-1": 721, "optical_frequencies_at_gamma_cm-1": [143, 143, 200, 200, 255, 322, 353, 382, 382, 478, 572, 572], "highest_longitudinal_frequency_at_gamma_cm-1": 652, "frequencies_at_zone_boundary_cm-1": {"Z": [40, 40, 136, 136, 141, 204, 204, 225, 329, 381, 381, 394, 571, 571, 585], "R": [112, 117, 135, 141, 186, 203, 244, 323, 337, 375, 425, 438, 514, 538, 637], "X": [114, 125, 141, 153, 201, 203, 246, 331, 339, 373, 390, 425, 510, 540, 658], "A": [154, 154, 160, 176, 190, 190, 250, 322, 322, 365, 394, 394, 458, 571, 706], "M": [157, 171, 171, 192, 192, 227, 250, 321, 321, 325, 389, 389, 459, 574, 721]}, "dispersion_cm-1": {"(ζ, 0, 0)": {"ζ = 0": [0, 0, 0, 143, 170, 200, 206, 255, 322, 353, 382, 478, 497, 572, 652], "ζ = 1/8*": [26, 48, 77, 143, 181, 200, 222, 252, 325, 352, 386, 466, 501, 569, 656], "ζ = 1/4*": [63, 86, 137, 141, 198, 201, 231, 272, 336, 350, 400, 441, 507, 559, 661], "ζ = 3/8*": [101, 108, 141, 161, 202, 203, 236, 311, 345, 354, 412, 416, 509, 547, 660], "ζ = 1/2": [114, 125, 141, 153, 201, 203, 246, 331, 339, 373, 390, 425, 510, 540, 658]}, "(ζ, ζ, 0)": {"ζ = 0": [0, 0, 0, 143, 170, 200, 206, 255, 322, 353, 382, 478, 497, 572, 652], "ζ = 1/8*": [38, 64, 103, 150, 189, 214, 224, 248, 327, 351, 377, 457, 512, 556, 668], "ζ = 1/4": [91, 117, 146, 170, 198, 222, 265, 280, 335, 350, 362, 415, 517, 538, 698], "ζ = 3/8*": [139, 156, 164, 186, 191, 223, 273, 316, 323, 344, 374, 384, 477, 563, 716], "ζ = 1/2": [157, 171, 171, 192, 192, 227, 250, 321, 321, 325, 389, 389, 459, 574, 721]}, "(0, 0, ζ)": {"ζ = 0": [0, 0, 0, 143, 143, 200, 200, 274, 322, 382, 382, 394, 572, 572, 582], "ζ = 1/8*": [14, 14, 47, 142, 142, 201, 201, 269, 324, 382, 382, 394, 572, 572, 583], "ζ = 1/4*": [27, 27, 90, 140, 140, 202, 202, 254, 326, 381, 381, 394, 571, 571, 584], "ζ = 3/8*": [36, 36, 125, 137, 137, 204, 204, 235, 328, 381, 381, 394, 571, 571, 585], "ζ = 1/2": [40, 40, 136, 136, 141, 204, 204, 225, 329, 381, 381, 394, 571, 571, 585]}}, "density_of_states": {"bin_width_cm-1": 40, "percent_of_modes": [0, 2, 7, 14, 10, 9, 5, 5, 13, 8, 4, 3, 4, 7, 2, 1, 3, 3, 0]}, "mean_frequency_cm-1": 312, "mean_frequency_by_element_cm-1": {"Y": 172, "Sc": 299, "O": 442, "S": 206}, "debye_temperature_of_the_mean_frequency_K": 599, "widest_gap_cm-1": 8, "branch_groups": [{"branches": 14, "range_cm-1": [0, 574], "kinetic_energy_percent": {"O": 36, "S": 21, "Y": 21, "Sc": 21}}, {"branches": 1, "range_cm-1": [582, 721], "kinetic_energy_percent": {"O": 91}}], "zero_point_energy_meV_per_atom": 58.1, "vibrational_free_energy_meV_per_atom": {"50 K": 58, "100 K": 56, "200 K": 47, "298 K": 29, "600 K": -65, "1000 K": -244}, "vibrational_entropy_J_per_K_mol_atoms": {"50 K": 1.2, "100 K": 5.1, "200 K": 13.9, "298 K": 21.3, "600 K": 36.8, "1000 K": 49.1}, "isochoric_heat_capacity_J_per_K_mol_atoms": {"50 K": 2.9, "100 K": 8.9, "200 K": 16.6, "298 K": 20.2, "600 K": 23.5, "1000 K": 24.4}, "isochoric_specific_heat_at_298_K_J_per_g_K": 0.511, "mean_on_site_force_constant_N_per_m": {"Y": 190, "Sc": 278, "O": 205, "S": 95}, "rms_displacement_along_one_axis_at_298_K_Å": {"Y": 0.074, "Sc": 0.07, "O": 0.079, "S": 0.096}, "rms_displacement_along_one_axis_at_0_K_Å": {"Y": 0.037, "Sc": 0.04, "O": 0.054, "S": 0.055}, "rms_displacement_by_axis_at_298_K_Å": {"Y": {"c": 0.08, "perpendicular to c": 0.071}, "Sc": {"c": 0.075, "perpendicular to c": 0.067}, "O": {"c": 0.092, "perpendicular to c": 0.072}, "S": {"c": 0.08, "perpendicular to c": 0.104}}}, "ground_state": {"method": "r²SCAN", "program": "dft", "energy_above_hull_meV_per_atom": 38, "magnetic_order": "none"}, "notes_on_the_results": {"notes": ["For the interpolation, each force constant, apart from the dipoles' part, which is summed by Ewald's method, is shared among its pair's periodic images, with weights that fall as the seventh power of their distance, and the shares are then adjusted to meet Born and Huang's conditions of rotational invariance and zero stress. That leaves the modes at the superlattice's own wavevectors as they were calculated.", "The zone's boundary is listed only where a wave doubles the cell. The softest mode there has 52% of its kinetic energy on Y, 20% on Sc, 17% on O and 12% on S, and moves the atoms mostly perpendicular to c.", "The dispersion's lines are in the reciprocal axes of the conventional cell, and run from Γ up to the wave that doubles the primitive cell. A point with * is interpolated, which is least sure for the lowest branches, and can make a real mode imaginary, or an imaginary one real. At ζ = 0 the longitudinal modes have their shift for that direction."]}, "run_times": {"this_property": ["r²SCAN single point, 29 runs: from 11 s (5 atoms, 256 k-points) to 27 s (10 atoms, 128 k-points) on 4 vCPUs (AMD EPYC), summing to 10 min.", "r²SCAN single point, 28 runs (20 atoms, 64 k-points): 9 to 17 s each on 16 vCPUs (AMD EPYC), summing to 6.6 min.", "r²SCAN DFPT permittivity and Born charges with their ground state (5 atoms, 100 k-points, further k-points of its own for the field's response): 19 s on 4 vCPUs (AMD EPYC).", "phonopy, phonon spectrum and thermal properties from given force constants (5 atoms): 2 s on 4 vCPUs (AMD EPYC).", "phonopy, phonon spectrum and thermal properties from given force constants (5 atoms): 3 s on 1 vCPU (Intel Xeon).", "phonopy, phonon density of states from given force constants (5 atoms): 1 s on 1 vCPU (Intel Xeon).", "phonopy, phonon dispersion from given force constants (5 atoms): 1 s on 1 vCPU (Intel Xeon).", "Together these used 2.5 vCPU-hours."]}}